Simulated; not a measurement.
{"formula": "BiSbS3", "space_group": "Pnma", "property": "surface energy and band edges", "of": {"face": "(2 0 1)", "termination": "S, with Bi at 0.82 Å beneath it as cut"}, "method": {"name": "r²SCAN+rVV10 on a slab, with HSE06 for the band edges that are marked so", "program": "dft", "known_error": "In our tests on ten faces, ionisation energies were on average 0.4 eV off in HSE06 and 0.8 in r²SCAN, and up to 1.1 and 1.7 too low (MgO), and seven faces' affinities 0.3 and 0.4 eV off on average, and up to 0.9 and 1.2; the surface energy is untested."}, "notes": ["Layers, chains or molecules can stay where the learned potential left them, with forces under the limit, so the outer atoms' moves are unsure.", "The slab is bare and stoichiometric. A learned potential (PET-OMat) chose its cut and starting positions, from which r²SCAN+rVV10 relaxed it, with its middle held. A reconstruction may have been missed.", "The remaining notes are on the crystal's structure and ground state.", "Without spin–orbit coupling, the gap in r²SCAN+rVV10 of a compound of Pb, Bi or Po can be far wider than the real one, as it is in PbTe and Bi₂Te₃.", "With spin–orbit coupling a gap in r²SCAN+rVV10 is usually too narrow, so it needn't be nearer the real one than the gap without."], "structure": {"cell": {"a": 11.317, "b": 3.932, "c": 11.14}, "sites": [["Bi", "4c", 0.0083, 0.25, 0.1695], ["Sb", "4c", 0.3481, 0.25, 0.9595], ["S", "4c", 0.0501, 0.25, 0.624], ["S", "4c", 0.2069, 0.25, 0.3097], ["S", "4c", 0.3775, 0.25, 0.56]], "relaxed_in": "r²SCAN+rVV10", "starting_structure": "a calculated one from the Materials Project", "slab": {"atoms": 80, "thickness_A": 20.2, "surface_cell": {"a": 3.93, "b": 24.99, "gamma": 90.0}}}, "values": {"surface_energy_J_per_m2": 0.35, "ionisation_energy_eV": 5.67, "electron_affinity_eV": 4.34, "ionisation_energy_hse06_eV": 5.91, "electron_affinity_hse06_eV": 4.19, "gap_at_face_eV": 1.34, "tensile_surface_stress_averaged_over_directions_N_per_m": 0.1, "outer_atoms_move_out_from_slab_middle_A": {"S": -0.03}}, "ground_state": {"method": "r²SCAN+rVV10", "program": "dft", "energy_above_hull_meV_per_atom": 2, "magnetic_order": "none"}, "notes_on_the_results": {"notes": ["The cut breaks 4.1 Sb–S (2.92 Å) and 2.0 Bi–S (2.95 Å) bonds per nm², besides 4.1 Bi–S (3.42 Å) contacts, for the two new faces together.", "The values leave out spin–orbit coupling, which takes the crystal's gap from 1.34 to 1.04 eV, and can move both band edges."]}, "run_times": {"this_property": ["The learned potential PET-OMat, first guess at the structure, which DFT may not use (20 atoms): 7 s on 4 vCPUs (Intel Xeon).", "The learned potential PET-OMat, screening and relaxations of candidate slabs, 4 runs: from 2.3 min (at most 128 atoms, 1 face) to 7.0 min (at most 128 atoms, 13 faces) on 16 vCPUs (AMD EPYC), summing to 15 min.", "r²SCAN+rVV10 relaxation in a fixed cell (20 atoms, 10 k-points, cell with vacuum, 6 steps): 66 s on 4 vCPUs (Intel Xeon 6975P-C).", "r²SCAN+rVV10 relaxation in a fixed cell (60 atoms, 5 k-points, cell with vacuum, 6 steps): 4 s on one H100 GPU.", "r²SCAN+rVV10 single point, 3 runs (20 atoms): from 11 s (36 k-points) to 55 s (12 k-points, cell with vacuum) on 4 vCPUs (Intel Xeon), summing to 79 s.", "r²SCAN+rVV10 single point (60 atoms, 6 k-points, cell with vacuum): 3 s on one H100 GPU.", "r²SCAN+rVV10 relaxation in a fixed cell, 4 runs (cell with vacuum): from 38 s (40 atoms, 10 k-points, 7 steps) to 78 s (40 atoms, 10 k-points, 14 steps) on 16 vCPUs (AMD EPYC), summing to 3.7 min.", "r²SCAN+rVV10 single point, 6 runs (cell with vacuum): from 14 s (40 atoms, 4 k-points) to 43 s (80 atoms, 6 k-points) on 16 vCPUs, summing to 2.9 min.", "r²SCAN+rVV10 single point, 2 runs (20 atoms): 22 s (8 k-points, cell with vacuum) and 24 s (48 k-points) on 4 vCPUs (AMD EPYC).", "r²SCAN+rVV10 single point with band energies, 3 runs (cell with vacuum): from 55 s (40 atoms, 12 k-points, bands at 21 k-points) to 91 s (80 atoms, 6 k-points, bands at 15 k-points) on 16 vCPUs, summing to 3.7 min.", "r²SCAN+rVV10 single point with band energies, 2 runs (20 atoms, bands at 1 k-point): 21 s (24 k-points) and 23 s (32 k-points) on 4 vCPUs (AMD EPYC).", "HSE06 single point with band energies (20 atoms, 32 k-points, bands at 3 k-points): 53 s on 32 vCPUs (Intel Xeon).", "HSE06 single point, 3 runs (cell with vacuum): from 40 s (20 atoms, 8 k-points) to 3.6 min (60 atoms, 4 k-points) on 16 vCPUs (AMD EPYC), summing to 5.5 min.", "Together these used 9.1 vCPU-hours and 8 s of an H100.", "These runs were for 3 cuts of its faces together."]}}